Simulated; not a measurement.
{"formula": "Zr3Fe2Zn3", "space_group": "P-62m", "property": "magnetic moments under pressure", "method": {"name": "r²SCAN, from cells of slightly less and more volume with the shape and atoms relaxed, at 0 K", "program": "dft", "known_error": "In our tests of r²SCAN on three strongly magnetic metals, the net moment's fall with pressure was within 12% of the measured one in two of them, but three times too small in YFe₂, and in 29 crystals whose d ln m/d ln V was 1 or more, another meta-GGA found no magnetic order in half, and typically differed by a factor of two in the rest."}, "notes": ["The remaining notes are on the crystal's structure and ground state.", "r²SCAN puts the magnetic metals Cr, Fe and Co too low in energy beside many of their compounds, so one that has been made can seem unstable, most of all where that element is among its competing phases.", "r²SCAN can give a metal moments that are too large, or that the real one lacks, and can choose the wrong order."], "values": {"log_moment_slope_with_log_volume": 1.57, "hydrostatic_bulk_modulus_GPa": 106}, "structure": {"cell": {"a": 6.651, "c": 3.57}, "sites": [["Zr", "3f", 0.4058, 0, 0], ["Fe", "2d", "1/3", "2/3", 0.5], ["Zn", "3g", 0.7659, 0, 0.5]], "relaxed_in": "r²SCAN", "starting_structure": "a guess, made by putting other elements into a known structure and scaling its cell"}, "ground_state": {"method": "r²SCAN", "program": "dft", "energy_above_hull_meV_per_atom": 157, "magnetic_order": "ferromagnetic"}, "notes_on_the_results": {"notes": ["With 2% less and more volume (steps of 0.02 in ln V), and the shape and atoms relaxed, in the same magnetic order, the pressure changes by +2.20 and −2.03 GPa, which is a bulk modulus of 106 GPa. Each 1% of volume changes a by 0.33% and c by 0.35%.", "The integral of the spin density's size, which is 0.78 μB per atom, changes by −3.22% when squeezed and by +3.08% when stretched, so d ln m/d ln V is 1.57. The net moment changes by −0.089 and +0.067 μB per formula unit."]}, "run_times": {"this_property": ["r²SCAN relaxation in a fixed cell, 5 runs (8 atoms, 896 k-points, spin-polarised): from 35 s (1 step) to 61 s (4 steps) on 16 vCPUs (Intel Xeon), summing to 4.0 min."]}}